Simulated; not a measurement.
{"formula": "ErCl3", "space_group": "C2/m", "property": "electronic permittivity and Born charges", "method": {"name": "HSE06 perturbation theory, with the ions held, on the structure from r²SCAN+rVV10", "program": "our DFT code", "known_error": "In our tests of HSE06 on 19 crystals without moments, the electronic permittivity was typically 2% from the measured one, and at worst 35% too low, but no tested crystal had 4f in the core."}, "notes": ["The indices and the reflectance, at normal incidence, hold well below the gap and above the vibrations, and the polarisability is by Clausius and Mossotti's relation. A single permittivity is a mean over directions, and the single index and the reflectance follow from the mean electronic permittivity. The principal indices are listed lowest first, and the birefringence is their spread.", "Tensors have x along a and y in the plane of a and b, and a Born tensor is that of the atom at its site's listed position, with a row for each direction of the field. An element's sites are numbered in the structure's order.", "The structure's stability wasn't tested in HSE06.", "The remaining notes are on the crystal's structure and ground state.", "A real form can lie above another if it is made at high pressure or temperature. DFT can also misrank two forms, as r²SCAN puts rutile above anatase, and hcp Co above bcc.", "Er is calculated as trivalent, with its 4f electrons held in the core, so their moment and levels are left out. Its PAW file is pslibrary's, regenerated with an added f projector that was set by agreement with VASP.", "The gap in r²SCAN+rVV10 is usually too narrow, but the 4f levels that are left out, above all Pr's and Tb's, can really lie inside a wide gap, and make the real one narrower still."], "values": {"electronic_permittivity": 2.79, "refractive_index": 1.67, "principal_refractive_indices": [1.62, 1.692, 1.695], "birefringence": 0.075, "reflectance_below_the_gap": 0.063, "electronic_polarisability_Å3_per_formula_unit": 10.3, "electronic_permittivity_tensor": [[2.86, 0, -0.01], [0, 2.87, 0], [-0.01, 0, 2.62]], "born_charges_e": [{"site": "Er", "mean": 3.35, "tensor": [[3.72, 0, -0.03], [0, 3.74, 0], [-0.03, 0, 2.61]]}, {"site": "Cl1", "mean": -1.11, "tensor": [[-0.67, 0, -0.26], [0, -1.82, 0], [-0.25, 0, -0.85]]}, {"site": "Cl2", "mean": -1.12, "tensor": [[-1.52, -0.49, 0.14], [-0.48, -0.96, -0.24], [0.14, -0.24, -0.88]]}]}, "structure": {"cell": {"a": 6.743, "b": 11.64, "c": 6.32, "beta": 110.66}, "sites": [["Er", "4g", 0, 0.1663, 0], ["Cl", "4i", 0.2205, 0, 0.2508], ["Cl", "8j", 0.2414, 0.1779, 0.7561]], "relaxed_in": "r²SCAN+rVV10", "starting_structure": "a measured one from the Crystallography Open Database"}, "ground_state": {"method": "r²SCAN+rVV10", "program": "our DFT code", "energy_above_hull_meV_per_atom": 12, "magnetic_order_without_4f_moments": "none"}, "notes_on_the_results": {"notes": ["Light that passes straight through the layers has indices of 1.691 and 1.695, which differ by 0.003.", "The remaining notes are on the crystal's structure and ground state.", "The crystal lies 12 meV per atom above another structure of this formula, one built by analogy with a form of DyCl₃, in space group Cmcm."]}, "run_times": {"this_property": ["Our DFT code, HSE06 single point (8 atoms, 18 k-points): 25 s on 16 vCPUs (AMD EPYC).", "Our DFT code, HSE06 DFPT permittivity and Born charges with their ground state (8 atoms, 18 k-points, 32-point k-mesh for the field's response in a reduced basis, 96-point k-mesh for the sum of the electric susceptibility, 2×2×2 k-mesh for the exact exchange in that response): 14 min on 16 vCPUs (AMD EPYC).", "Together these used 4.0 vCPU-hours."]}}